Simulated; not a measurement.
{"formula": "Ni8Ge2Sb", "space_group": "C2/m", "property": "relaxed structure and formation energy", "method": {"name": "r²SCAN", "program": "dft", "known_error": "On alloys and other crystals with few anions or none in our tests, it missed measured formation enthalpies by 0.05 eV per atom and volumes by 1.5% on average. Its competing phases and elements may have used any of our builds. Put on one zero, their energies agreed within 0.13 meV per atom in nine of ten, but about one magnetic run in fifty ended in another state."}, "notes": ["A learned potential took the relaxation's first steps, and DFT finished it. No distortion of lower symmetry was looked for, except any that an order of spins or orbitals brings, so the crystal may be unstable against one.", "The values with spin–orbit coupling rest on a further run, with no atom moved. All the others leave it out.", "The hull is built from a list of measured and predicted phases of these elements, in the same method. Most of those were relaxed by a learned potential and then loosely by DFT, which in a few left the potential's cell as it was.", "In our tests the cohesive energies of 22 transition metals missed by 0.4 eV per atom on average, and a compound carries its elements' errors in proportion.", "The states at the Fermi level are averaged over about 0.1 eV.", "A label such as Ni1 counts that element's sites, in the structure's order.", "The formation energy is relative to ferromagnetic fcc Ni, diamond Ge and rhombohedral Sb.", "Our list of phases has no other structure of this formula, so none was compared."], "values": {"formation_energy_eV_per_atom": -0.154, "energy_above_hull_meV_per_atom": 71, "cohesive_energy_eV_per_atom": 4.47, "band_gap_eV": 0.0, "states_at_fermi_level_per_eV_per_atom": 0.64, "unenhanced_sommerfeld_coefficient_mJ_per_K2_per_mol_of_atoms": 1.5, "density_g_per_cm3": 9.3, "volume_Å3_per_atom": 11.96, "magnetic_order": "none", "formation_energy_with_spin_orbit_eV_per_atom": -0.152, "band_gap_with_spin_orbit_eV": 0.0, "states_at_fermi_level_with_spin_orbit_per_eV_per_atom": 0.64, "dimensions_of_bonding": 3, "is_polar": false, "nearest_neighbours_Å": {"Ni–Ge": 2.33, "Ni–Sb": 2.52}, "neighbours": {"Ni1": "3 Ge (2 at 2.37 and 1 at 3.08 Å), 8 Ni at 2.47 to 2.66 Å and 1 Sb at 2.57 Å [1 more Ni at 3.03 Å]", "Ni2": "3 Ge (1 at 2.33 and 2 at 2.46 Å), 8 Ni at 2.50 to 2.64 Å and 1 Sb at 2.52 Å [cuboctahedron]", "Ni3": "3 Ge (1 at 2.39 and 2 at 2.45 Å), 7 Ni at 2.58 to 2.87 Å and 2 Sb at 2.81 Å", "Ni4": "1 Ge at 2.34 Å, 9 Ni at 2.47 to 2.87 Å and 2 Sb at 2.57 Å", "Ge": "11 Ni (9 at 2.33 to 2.46 and 2 at 3.08 to 3.16 Å)", "Sb": "12 Ni (2 at 2.52, 6 at 2.57 and 4 at 2.81 Å) [cuboctahedron]"}, "shortest_distances_of_other_pairs_Å": {"Ge–Ge": 3.27, "Sb–Sb": 3.67, "Ge–Sb": 3.69}, "lowest_mixture_of_other_formulas": [{"formula": "Ni3Ge", "space_group": "Pm-3m", "share_of_atoms": 0.727, "formation_energy_eV_per_atom": -0.244, "structure_is_from": "the Materials Project"}, {"formula": "NiSb", "space_group": "P6_3/mmc", "share_of_atoms": 0.182, "formation_energy_eV_per_atom": -0.255, "structure_is_from": "the Materials Project"}, {"formula": "Ni", "share_of_atoms": 0.091}], "energy_above_that_mixture_meV_per_atom": 71}, "structure": {"cell": {"a": 13.138, "b": 3.668, "c": 5.843, "beta": 110.83}, "sites": [["Ni", "4i", 0.0926, 0, 0.4692], ["Ni", "4i", 0.1773, 0, 0.9255], ["Ni", "4i", 0.3349, 0, 0.7596], ["Ni", "4i", 0.4653, 0, 0.2711], ["Ge", "4i", 0.2977, 0, 0.3291], ["Sb", "2a", 0, 0, 0]], "relaxed_in": "r²SCAN", "before_relaxation": {"source": "a calculated one from the Alexandria database", "space_group": "C2/m", "cell": {"a": 13.259, "b": 3.713, "c": 5.901, "beta": 110.58}, "sites": [["Ni", "4i", 0.0933, 0, 0.4683], ["Ni", "4i", 0.1775, 0, 0.9251], ["Ni", "4i", 0.3361, 0, 0.7627], ["Ni", "4i", 0.4649, 0, 0.2708], ["Ge", "4i", 0.2965, 0, 0.3301], ["Sb", "2a", 0, 0, 0]]}}, "notes_on_the_results": {"notes": ["No lower state came from starting with parallel or opposed spins."]}, "run_times": {"relaxation_and_ground_state": ["The learned potential PET-OMat, first guess at the structure, which DFT may not use (11 atoms): 8 s on 4 vCPUs (AMD EPYC).", "r²SCAN single point, 4 runs (11 atoms): from 12 s (72 k-points, spin-polarised) to 22 s (288 k-points, light settings) on 4 vCPUs, summing to 69 s.", "r²SCAN single point, 9 runs: from 10 s (11 atoms, 240 k-points, spin-polarised, light settings) to 47 s (22 atoms, 144 k-points, spin-polarised, light settings) on 16 vCPUs (Intel Xeon), summing to 3.1 min.", "r²SCAN relaxation (11 atoms, 336 k-points, 6 steps): 24 s on 16 vCPUs (Intel Xeon).", "r²SCAN single point with band energies (11 atoms, 384 k-points, bands at 414 k-points): 26 s on 16 vCPUs (Intel Xeon).", "r²SCAN single point with density of states (11 atoms, 144 k-points, 1,152-point k-mesh for the density of states): 18 s on 16 vCPUs (Intel Xeon).", "r²SCAN+SOC single point with density of states (11 atoms, 144 k-points, 1,152-point k-mesh for the density of states): 63 s on 16 vCPUs (Intel Xeon).", "Together these used 90 vCPU-minutes."]}}